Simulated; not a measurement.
{"formula": "ZrFeB4", "space_group": "Pbam", "property": "Bader charges", "method": {"name": "r²SCAN, with Bader's analysis of the density", "program": "our DFT code", "known_error": "In our tests on over 100 crystals, our DFT code's and VASP's mean charges of an element differed by 0.01 e in the median, and by about 0.3 e at most, in perchlorates, where our DFT code's match a calculation with all the electrons."}, "notes": ["Sites are numbered by element in the order of the structure's list, and are given only where an element's atoms differ by 0.05 e or more.", "A Bader charge is not an oxidation state: in a salt it's usually smaller, and in an alloy it also counts how the atoms share the space.", "Our own script averages the atoms' charges, and gives any maximum of the density on a bond between two like atoms of a non-metal or metalloid to those atoms.", "Electrons between the atoms, as in an electride, count as an atom's unless the density has a maximum there.", "The remaining notes are on the crystal's structure and ground state.", "r²SCAN can give a metal moments that are too large, or that the real one lacks, and can choose the wrong order."], "structure": {"cell": {"a": 5.765, "b": 11.176, "c": 3.283}, "sites": [["Zr", "4g", 0.1269, 0.1512, 0], ["Fe", "4g", 0.1305, 0.4111, 0], ["B", "4h", 0.0255, 0.6932, 0.5], ["B", "4h", 0.1152, 0.5474, 0.5], ["B", "4h", 0.1342, 0.9679, 0.5], ["B", "4h", 0.2131, 0.8138, 0.5]], "relaxed_in": "r²SCAN", "starting_structure": "a calculated one from the Open Quantum Materials Database"}, "values": {"mean_charges_e": {"Zr": 1.87, "Fe": 0.44, "B": -0.58}, "charges_of_unlike_sites_e": {"B1": -0.57, "B2": -0.62, "B3": -0.52, "B4": -0.6}, "mean_basin_volumes_Å3": {"Zr": 11.4, "Fe": 9.2, "B": 8.1}}, "ground_state": {"method": "r²SCAN", "program": "our DFT code", "energy_above_hull_meV_per_atom": 0, "magnetic_order": "antiferromagnetic"}, "run_times": {"this_property": ["Our DFT code, r²SCAN single point with Bader charges (48 atoms, 216 k-points, spin-polarised): 70 s on 16 vCPUs (AMD EPYC)."]}}